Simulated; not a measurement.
{"formula": "SrLa2TiN4", "space_group": "Cmcm", "property": "large polarons", "method": {"name": "r²SCAN, by Fröhlich's model and Feynman's solution of it, from the band masses, the Born charges and the vibrations at Γ", "program": "dft", "known_error": "In our tests on six simple semiconductors and halides, the electrons' coupling lay within 20% of the value that follows from measurements in five (listed by Devreese, arXiv:cond-mat/0004497) and was half of it in CuCl (whose measured phonon we took from memory), and holes, edges of d or f bands and compounds of Pb, Bi or Po weren't tested."}, "notes": ["Masses are in electron masses, at the polar phonons' energy from each band edge, and α is the Fröhlich coupling. The model leaves out short-range forces, which can trap a carrier whatever its α.", "Here k is in the reciprocal vectors of the cell that is given.", "The remaining notes are on the crystal's structure and ground state.", "The gap in r²SCAN is typically 20 to 30% too narrow, by our tests."], "caution": "Some of these results are doubtful; see the notes after them.", "structure": {"cell": {"a": 3.636, "b": 12.44, "c": 12.525}, "sites": [["Sr", "4c", 0, 0.1075, 0.25], ["La", "8f", 0, 0.3706, 0.0387], ["Ti", "4c", 0, 0.8288, 0.25], ["N", "4a", 0, 0, 0], ["N", "4c", 0, 0.4049, 0.25], ["N", "8f", 0, 0.2612, 0.6305]], "relaxed_in": "r²SCAN", "starting_structure": "a calculated one from the Alexandria database"}, "values": {"electron_frohlich_coupling": null, "electron_polaron_binding_meV": null, "electron_polaron_mass_m_e": null, "hole_frohlich_coupling": null, "hole_polaron_binding_meV": null, "hole_polaron_mass_m_e": null, "mean_longitudinal_polar_phonon_meV": null}, "ground_state": {"method": "r²SCAN", "program": "dft", "energy_above_hull_meV_per_atom": 99, "magnetic_order": "none"}, "notes_on_the_results": {"notes": ["A vibration at Γ is imaginary, at 100i cm⁻¹, so the crystal would distort. That vibration's kinetic energy is 66% N and 31% Sr.", "ε∞ is 7.04. What follows is for the undistorted crystal, and leaves out any vibration that stays imaginary with the long wave's own field. By the others, 1/ε∞ − 1/ε₀, as a mean over directions, is 0.118. The longitudinal polar modes that screen most lie between 23 and 92 meV. One mean stands for them only roughly. Of all this, only ε∞ counts as a value.", "Electrons, at the zone-boundary point k = (0, 1, 0): the conductivity mass is 0.58, and α uses ⟨√m⟩² = 0.59. Summed over the polar modes, α is 1.54, and with a mean phonon of 51 meV the length √(ħ/2mω) is 11.2 Å. The polaron is bound by 80.2 meV, and its mass is 0.77. Another valley at the zone-boundary point k = (0.5, 0.5, 0), 0.12 eV further from the gap, is left out. None of these numbers for the electrons counts as a value, since the crystal would distort.", "Holes, at the zone-boundary point k = (0.5, 0.5, 0): the conductivity mass is 0.77, and α uses ⟨√m⟩² = 2.2. Summed over the polar modes, α is 3.07, and with a mean phonon of 50 meV the length √(ħ/2mω) is 5.9 Å. That is only a few atomic spacings, so the model's values are rough, and the carrier may well trap itself and hop. The polaron is bound by 160 meV, and its mass is 1.1. With the band's anisotropy, the coupling is taken to add to the polaron's mass as α = 2.09 would in a round band. By direction and band, the masses run from about 0.81 to 11 or more, so one mass stands for them only roughly. None of these numbers for the holes counts as a value, since the crystal would distort, and since in some directions their band turns back short of the energy at which its mass is fitted, which can make the conductivity mass several times too light.", "With so narrow a calculated gap, ε∞ and a light band's mass can be far off, and the polarons' values with them."]}, "run_times": {"this_property": ["r²SCAN DFPT Γ-point phonons, permittivity and Born charges with their ground state (16 atoms, 80 k-points, further k-points of its own for the field's response): 1.7 min on 16 vCPUs (Intel Xeon).", "r²SCAN single point with band energies, 2 runs (16 atoms, 40 k-points): 12 s (bands at 56 k-points) and 16 s (bands at 91 k-points) on 16 vCPUs (Intel Xeon).", "r²SCAN single point with band energies, 4 runs (16 atoms, 40 k-points): from 9 s (bands at 10 k-points) to 19 s (bands at 5 k-points) on 4 vCPUs (Intel Xeon), summing to 61 s.", "Together these used 38 vCPU-minutes."]}}